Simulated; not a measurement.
{"formula": "KAu3Te2", "space_group": "P-3m1", "property": "refractive index and optical absorption", "method": {"name": "r²SCAN+rVV10 by independent particles, moved to HSE06's gap, without excitons, local fields, phonons or spin–orbit coupling", "program": "dft", "known_error": "In our tests on 54 crystals with direct gaps over 1.2 eV, it missed the refractive index measured below the gap by 3% on average, while Abbe numbers were about a quarter too high, and absorption near the edge was often only half the measured."}, "notes": ["If p, d or f levels of Au and Te form a band edge, spin–orbit coupling mixes them, which can shrink the spread between polarisations.", "The onsets share the error of HSE06's gap. In our tests on 150 semiconductors to which it gave 1 to 4 eV, HSE06 missed the measured gap by 0.3 eV on average, and was up to about 1 eV too narrow in ionic ones.", "Coordinates of k are in the reciprocal axes of the conventional cell.", "The remaining notes are on the crystal's structure and ground state.", "Without spin–orbit coupling, a narrow gap in r²SCAN+rVV10 of a compound of Sb, Te, Hg or Tl can be too wide as well as too narrow.", "With spin–orbit coupling a gap in r²SCAN+rVV10 is usually too narrow, so it needn't be nearer the real one than the gap without."], "caution": "Some of these results are doubtful; see the notes after them.", "structure": {"cell": {"a": 5.961, "c": 6.08}, "sites": [["K", "1a", 0, 0, 0], ["Au", "3f", 0.5, 0, 0.5], ["Te", "2d", "1/3", "2/3", 0.171]], "relaxed_in": "r²SCAN+rVV10", "starting_structure": "a calculated one from the Alexandria database"}, "values": {"refractive_index_at_long_wavelengths": 2.88, "electronic_permittivity": 8.29, "refractive_index_at_589_nm": 3.58, "refractive_index_at_589_nm_by_polarisation": {"across c": 3.74, "along c": 3.29}, "birefringence_at_long_wavelengths": 0.045, "birefringence_at_589_nm": 0.451, "abbe_number": null, "onset_of_direct_absorption_at_1_per_μm_eV": 1.96, "onset_above_band_gap_eV": 0.69, "onset_of_direct_absorption_at_10_per_μm_eV": 2.31, "direct_absorption_at_589_nm_per_μm": 8.8, "efficiency_of_an_ideal_solar_cell_0.5_μm_thick_by_direct_absorption_percent": 13.4}, "ground_state": {"method": "r²SCAN+rVV10", "program": "dft", "energy_above_hull_meV_per_atom": 77, "magnetic_order": "none"}, "notes_on_the_results": {"notes": ["Every transition is moved up by 0.42 eV, which makes the least direct gap 1.96 eV, as in HSE06. The band gap in HSE06 is 1.26 eV, and without phonons nothing is absorbed between the two.", "The transition across r²SCAN+rVV10's least direct gap, at a point near k = (0, 0.04, 0.17), is allowed: its Kane energy 2|p|²/m is 2.44 eV, as a mean over polarisations (3.7 across c and 0.00 along c). Another strong transition lies only 0.15 eV higher, and isn't counted.", "Some polarisation reaches 1 per μm at 1.96 eV, and at 2.57 eV all of them do, a spread of 0.61 eV. By axis, it is first reached at 1.96 eV across c and 2.57 eV along c.", "Up to 9 eV, the mean ε₂, smoothed by 0.1 eV, has peaks of 12 at 3.1 eV and 11 at 4.5 eV.", "Light of 589 nm lies above the direct gap, so the index there is the real part of a complex one, which we haven't tested and which can change fast with the wavelength. The mean index rises by 0.3933 from 656 to 486 nm, for an Abbe number of 6.6, which doesn't count, since the crystal absorbs at or near those wavelengths.", "Sunlight (AM1.5G) offers 36.9 mA/cm² above the band gap of 1.26 eV, of which a film 500 nm thick on a mirror, with no reflection at its front, absorbs 15.4 by direct transitions. With only the radiative loss of a perfect absorber with that gap, a film's efficiency would be 13.4%. With so indirect a gap a real film also absorbs with a phonon's help, as silicon does, and could be far more efficient.", "Spin–orbit coupling, which is left out, narrows the least direct gap by 0.25 eV, and may move the onsets by as much. The absorption at 589 nm could then be much stronger. A solar cell's efficiency could be far from this one.", "The remaining notes are on the crystal's structure and ground state.", "An estimate puts this formula's other structure higher. It rests on a stored DFT result in the DFT code's r²SCAN, shifted by a fit to the scale of the DFT code's r²SCAN+rVV10. Only the shift depends on a structure that a learned potential relaxed."]}, "run_times": {"this_property": ["HSE06 single point with band energies (6 atoms, 5×5×5 k-mesh, bands at 5 k-points): 19 s on 16 vCPUs (AMD EPYC).", "r²SCAN+rVV10 single point with independent-particle optics (6 atoms, 180 k-points, 83 bands, k·p interpolation between the k-points): 41 s on 4 vCPUs (Intel Xeon).", "r²SCAN+rVV10 single point with independent-particle optics (6 atoms, 180 k-points, 1 k-point for the optics, 13 empty bands): 20 s on 4 vCPUs (Intel Xeon).", "Together these used 9.1 vCPU-minutes."]}}